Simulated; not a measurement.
{"formula": "WP2", "space_group": "Cmc2_1", "property": "Seebeck coefficient against doping and temperature", "of": {"carriers": "electrons"}, "method": {"name": "Boltzmann equation at a constant relaxation time, on r²SCAN's bands with spin–orbit coupling", "program": "The DFT code and BoltzTraP2 26.3.1", "known_error": "In our tests on six undoped semimetals at 300 K, it had the wrong sign in four, and missed the measured coefficients by 9 to 177 μV/K. In later tests with the DFT code on ScAs and WSi₂, whose bands overlap by over 1 eV, it had the right signs, and missed their small coefficients by up to 7 μV/K. Our only test on a doped crystal whose bands overlap by over 0.1 eV in r²SCAN was Cu₃SbSe₄, which is really a semiconductor, and there it missed measured coefficients by up to 340 μV/K."}, "notes": ["BoltzTraP2 interpolated the bands from 624 k-points that symmetry leaves distinct, and misses further points near the edges by about 5 meV.", "Each mass is that of one parabolic band with as many electrons and the same conductivity or Seebeck coefficient. Those are of the electrons alone, and count the undoped crystal's own among them.", "The values without an axis are for grains of all orientations side by side.", "While one sign of carrier conducts, the coefficient depends on how the relaxation time changes with energy, and not on its length. The second set of values has scattering in proportion to the density of states, which in doped crystals missed measurements by more, nearly always falling short, and sometimes had the wrong sign. Among undoped semimetals it had the measured sign in CoSi, NbP, NbAs, TaAs and ScAs, but on r²SCAN's bands not in Fe₂VAl.", "Doping only moves the Fermi level in the static crystal's bands, which is crude at 10²¹ per cm³. Phonon drag and polarons are left out, and whether the crystal can be so doped or so heated isn't calculated.", "The remaining notes are on the crystal's structure and ground state.", "A real form can lie above another if it is made at high pressure or temperature. DFT can also misrank two forms, as r²SCAN puts rutile above anatase, and hcp Co above bcc."], "caution": "Some of these results are doubtful; see the notes after them.", "structure": {"cell": {"a": 3.184, "b": 11.17, "c": 4.99}, "sites": [["W", "4a", 0, 0.0934, 0], ["P", "4a", 0, 0.2994, 0.1986], ["P", "4a", 0, 0.4308, 0.8815]], "relaxed_in": "r²SCAN", "starting_structure": "a measured one from the Crystallography Open Database"}, "values": {"net_doping_per_cm3": [1e+18, 1e+19, 1e+20, 1e+21], "seebeck_coefficient_microvolt_per_K": {"300 K": [2, 2, 2, 1], "600 K": [1, 1, 1, -2], "900 K": [0, 0, -1, -7]}, "seebeck_coefficient_with_scattering_by_density_of_states_microvolt_per_K": {"300 K": [5, 5, 5, -9], "600 K": [-8, -8, -10, -33], "900 K": [-23, -23, -25, -38]}, "seebeck_coefficient_by_axis_microvolt_per_K": {"a": {"300 K": [4, 4, 4, 3], "600 K": [5, 5, 5, 2], "900 K": [3, 3, 2, -4]}, "b": {"300 K": [-11, -11, -11, -10], "600 K": [-21, -21, -21, -20], "900 K": [-27, -27, -27, -28]}, "c": {"300 K": [7, 7, 7, 7], "600 K": [12, 12, 12, 8], "900 K": [13, 13, 13, 6]}}, "conductivity_over_relaxation_time_1e18_per_ohm_m_s": {"300 K": [110, 110, 110, 110], "600 K": [110, 110, 110, 110], "900 K": [110, 110, 110, 110]}, "conductivity_over_relaxation_time_by_axis_1e18_per_ohm_m_s": {"a": {"300 K": [120, 120, 120, 110], "600 K": [120, 120, 120, 110], "900 K": [120, 120, 120, 120]}, "b": {"300 K": [81, 81, 82, 92], "600 K": [82, 82, 83, 92], "900 K": [83, 83, 84, 94]}, "c": {"300 K": [140, 140, 140, 130], "600 K": [140, 140, 140, 130], "900 K": [140, 140, 140, 130]}}, "undoped_seebeck_coefficient_microvolt_per_K": {"300 K": 2, "600 K": 1, "900 K": 0}, "undoped_seebeck_coefficient_with_scattering_by_density_of_states_microvolt_per_K": {"300 K": 5, "600 K": -8, "900 K": -23}, "undoped_seebeck_coefficient_by_axis_microvolt_per_K": {"a": {"300 K": 4, "600 K": 5, "900 K": 3}, "b": {"300 K": -11, "600 K": -21, "900 K": -27}, "c": {"300 K": 7, "600 K": 12, "900 K": 13}}, "undoped_conductivity_over_relaxation_time_1e18_per_ohm_m_s": {"300 K": 110, "600 K": 110, "900 K": 110}, "undoped_conductivity_over_relaxation_time_by_axis_1e18_per_ohm_m_s": {"a": {"300 K": 120, "600 K": 120, "900 K": 120}, "b": {"300 K": 81, "600 K": 82, "900 K": 83}, "c": {"300 K": 140, "600 K": 140, "900 K": 140}}, "undoped_carriers_of_each_sign_per_cm3": {"300 K": 1.4e+21, "600 K": 1.4e+21, "900 K": 1.5e+21}, "fermi_level_above_the_conduction_band_bottom_eV": {"300 K": [0.57, 0.57, 0.58, 0.65], "600 K": [0.57, 0.57, 0.58, 0.65], "900 K": [0.57, 0.57, 0.58, 0.66]}, "conductivity_mass_in_electron_masses": {"300 K": [0.49, 0.49, 0.49, 0.52], "600 K": [0.49, 0.49, 0.5, 0.53], "900 K": [0.51, 0.51, 0.51, 0.55]}, "seebeck_mass_in_electron_masses": {"300 K": [0.6, 0.6, 0.6, 0.59], "600 K": [0.62, 0.62, 0.62, 0.61], "900 K": [0.64, 0.64, 0.64, 0.64]}, "highest_power_factor_over_relaxation_time_1e10_W_per_m_K2_s": {"600 K": 0.043, "900 K": 0.52}, "doping_at_that_power_factor_per_cm3": {"600 K": 1e+21, "900 K": 1e+21}, "seebeck_coefficient_at_that_power_factor_microvolt_per_K": {"600 K": -2, "900 K": -7}, "overlap_of_these_bands_eV": 0.76}, "ground_state": {"method": "r²SCAN", "program": "dft", "energy_above_hull_meV_per_atom": 15, "magnetic_order": "none"}, "notes_on_the_results": {"notes": ["The undoped crystal's own electrons and holes change the coefficient by 10 μV/K or more up to 10²¹ per cm³ at 300 K, up to 10²¹ at 600 K and up to 10²¹ at 900 K, and the second set's often at heavier doping and lower temperature too. Those values, of which some even have their sign reversed, hang on the overlap, and on giving electrons and holes the same relaxation time. r²SCAN can close a real gap. HSE06 gives these bands no gap.", "The bands have an overlap of 0.76 eV, against an overlap of 0.63 eV without spin–orbit coupling. A narrow gap or an overlap can change much with the method, and these results with it.", "Within 0.3 eV of their bottom, the conduction bands have minima at a point near k = (0.11, 0.76, 0.08) (8 valleys, with one spin) and at a point near k = (0.11, 0.67, 0.08) (4 valleys, with one spin, 0.27 eV higher). Here k is in the reciprocal axes of the conventional cell. Valleys with a barrier of under 15 meV between them count as one. Where the coupling parts the spins, a valley that is named for a point may lie beside it.", "If the real crystal has a gap, even HSE06 may leave it too narrow or closed, since the structure was relaxed without one, which can move the bonds that set it.", "The undoped values hang on the overlap, and the coefficient above all on the assumption that electrons and holes have the same relaxation time. At 600 K the two sets disagree even in its sign, so the bands alone don't settle it.", "The highest power factor is sought among the dopings of 10¹⁷ to 10²¹ per cm³ that give the coefficient the carriers' own sign, and leave the Fermi level within 0.5 eV of the overlap. At 600 and 900 K it is still rising at one of those limits. At 300 K there is no such doping. At 600 and 900 K its coefficient is under 100 μV/K in size, so the carriers' own conduction of heat would leave a poor thermoelectric.", "The remaining notes are on the crystal's structure and ground state.", "The crystal lies 15 meV per atom above another structure of this formula, one from our own calculations in space group P-6m2."]}, "run_times": {"this_property": ["r²SCAN+SOC single point with band energies, 3 runs (6 atoms, 648 k-points): from 18 s (bands at 99 k-points) to 28 s (bands at 295 k-points) on 16 vCPUs (AMD EPYC), summing to 71 s.", "BoltzTraP2, band interpolation and Boltzmann transport (6 atoms, 14 bands, 624 irreducible k-points): 18 s on 4 vCPUs (AMD EPYC).", "BoltzTraP2, band interpolation and search for valleys (6 atoms, 14 bands, 624 irreducible k-points): 9 s on 4 vCPUs (AMD EPYC).", "Together these used 21 vCPU-minutes."]}}